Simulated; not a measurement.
{"formula": "Na3GaSe3", "space_group": "P2_1/c", "property": "refractive index and optical absorption", "method": {"name": "r²SCAN+rVV10 by independent particles, moved to HSE06's gap, without excitons, local fields, phonons or spin–orbit coupling", "program": "dft", "known_error": "In our tests on 54 crystals with direct gaps over 1.2 eV, it missed the refractive index measured below the gap by 3% on average, while Abbe numbers were about a quarter too high, and absorption near the edge was often only half the measured."}, "notes": ["The onsets share the error of HSE06's gap. In our tests on 150 semiconductors to which it gave 1 to 4 eV, HSE06 missed the measured gap by 0.3 eV on average, and was up to about 1 eV too narrow in ionic ones.", "The remaining notes are on the crystal's structure and ground state.", "The gap in r²SCAN+rVV10 is typically 20 to 30% too narrow, by our tests."], "values": {"refractive_index_at_long_wavelengths": 2.14, "electronic_permittivity": 4.59, "refractive_index_at_589_nm": 2.26, "refractive_index_at_589_nm_by_polarisation": {"along b": 2.23, "at 56° from a": 2.26, "at 27° from c": 2.28}, "birefringence_at_long_wavelengths": 0.04, "birefringence_at_589_nm": 0.048, "abbe_number": 13, "onset_of_direct_absorption_at_1_per_μm_eV": 3.31, "onset_above_band_gap_eV": 0.07, "onset_of_direct_absorption_at_10_per_μm_eV": 3.78, "direct_absorption_at_589_nm_per_μm": 0, "efficiency_of_an_ideal_solar_cell_0.5_μm_thick_by_direct_absorption_percent": 2.2}, "structure": {"cell": {"a": 7.422, "b": 7.156, "c": 14.937, "beta": 118.9}, "sites": [["Na", "4e", 0.0603, 0.0292, 0.2836], ["Na", "4e", 0.2762, -0.0019, 0.1071], ["Na", "4e", 0.3142, 0.4975, 0.0996], ["Ga", "4e", 0.3311, 0.6425, 0.4162], ["Se", "4e", 0.0425, 0.7421, 0.9252], ["Se", "4e", 0.3437, 0.7423, 0.2686], ["Se", "4e", 0.3496, 0.203, 0.9282]], "relaxed_in": "r²SCAN+rVV10", "starting_structure": "a calculated one from the Materials Project"}, "ground_state": {"method": "r²SCAN+rVV10", "program": "dft", "energy_above_hull_meV_per_atom": 0, "magnetic_order": "none"}, "notes_on_the_results": {"notes": ["Every transition is moved up by 0.41 eV, which makes the least direct gap 3.28 eV, as in HSE06. The band gap in HSE06 is 3.23 eV, and without phonons nothing is absorbed between the two.", "The transition across r²SCAN+rVV10's least direct gap, at Γ, is allowed: its Kane energy 2|p|²/m is 6.5 eV, as a mean over polarisations. That is summed over the 2 transitions within about 0.03 eV of the lowest. Another strong transition lies only 0.08 eV higher, and isn't counted.", "The polarisations' onsets lie close together: their spread, from where one reaches 1 per μm to where all do, is 0.07 eV.", "Up to 10 eV, the mean ε₂, smoothed, has a peak of 8.0 at 6.8 eV."]}, "run_times": {"this_property": ["HSE06 single point with band energies (28 atoms, 18 k-points, bands at 5 k-points): 8.2 min on 32 vCPUs (Intel Xeon).", "r²SCAN+rVV10 single point with independent-particle optics, 2 runs (28 atoms, 36 k-points): 35 s (1 k-point for the optics, 56 empty bands) and 27 min (126 empty bands) on 16 vCPUs.", "Together these used 12 vCPU-hours."]}}